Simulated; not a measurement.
{"material": "V on Ge(110)", "family": "semiconductors under one contact", "design": {"semiconductor": "Ge", "face": "(110)", "contact": "V"}, "name": "V on Ge(110)", "semiconductor": "Ge", "semiconductor_face": "(110)", "contact": "V", "contact_structure": "bcc", "contact_space_group": "Im-3m", "spin": "none, so any magnetic order is left out", "terminating_element": null, "segregated_element": null, "method": "Periodic cells of alternating semiconductor and contact, each with two interfaces and its own orientation of the contact, which takes the strain. The learned potential PET-MAD chose each cell's endings and arrangement. Our DFT code then relaxed all but the semiconductor's middle in r²SCAN (PAW, 480 eV). A barrier joins r²SCAN's Fermi level to the bulk's HSE06 band edges through the electrostatic potential in that middle, with spin–orbit coupling in the valence edge. It and the interface energy are means of the cell's two interfaces. The interface energy is against the bulk semiconductor and the strained contact, whose strain energy is the learned potential's, at the chemical potentials given, and against the pure element for any added atoms. A relaxation has settled once its forces are under 0.12 eV/Å and the next step promises under 0.03 eV, or once they are under 0.35 eV/Å and two steps have gained under 0.03 eV.", "check_against_measurements": {"summary": "The calculated electron barriers were compared with 84 published values, for cleanly laid metals and a few silicides on 16 semiconductors, and their difference between two semiconductors under one contact was 0.42 eV off (root mean square), or 0.38 eV without two partly finished cases. Diamond, SiC, GaN and ZnO were then set aside, as their barriers had been 0.6 to 1.2 eV off in separate checks of changing the contact, and on the other eleven it was 0.30 eV off, against 0.58 eV for predicting none, with barriers that were 0.16 eV too low on average, and nearly 0.4 eV on ZnS, ZnTe and CdTe. The difference between two contacts on one III–V crystal was worse than predicting none, and so was that between two nitrides or other such compounds on Si or Ge. On Ge, counting a later comparison, six of the seven contacts that were calculated under 0.35 eV measure 0.49 to 0.60. The ordered alloys, InAs, GaSb, AlSb, AlP, BP, BAs, BeTe, CdSe, the polar faces of CdS, compound contacts on any of these but Si and Ge, hole barriers, interface energies and the effect of changing the face are unchecked.", "properties": {"electron barrier": {"bar": "missed, with an error in a change of 0.42 eV, against a bar of 0.40 and 1.50 for predicting no change, once two partly finished cases are counted", "least_change_taken_as_resolved": "0.45 eV"}}, "failed": {"a barrier's change between two contacts on one III–V crystal": "an error in a change of 0.22 eV, against a bar of 0.40 and 0.17 for predicting no change", "a barrier's change between two nitrides or other such compounds on Si or Ge": "an error in a change of 0.36 eV, against a bar of 0.40 and 0.26 for predicting no change"}}, "known_limit": "In the comparison with measurements, six of the seven contacts on Ge whose electron barriers were calculated under 0.35 eV measure 0.49 to 0.60 eV. So a low calculated electron barrier on Ge, or a high one for holes, is probably not a real contact's.", "notes": ["every interface is clean and at 0 K; the search lets the outer 3 to 4 Å of each crystal mix, which for a reactive metal can take up most or all of the contact, as that may be only 11 Å thick", "the search is short and can miss the lowest arrangement, and the barriers have no image lowering or band bending", "VASP supplied the band edges' small steps from the k-mesh to the true extrema, and the spin–orbit shift", "the k-mesh is shifted to leave out the zone's centre, so states at a band's very edge aren't sampled; a negative barrier means that the Fermi level lies in the band, and its size is rough"], "caution": "Some of these results are doubtful; see the notes after them.", "electron_barrier_eV": 0.58, "hole_barrier_eV": 0.07, "hse06_band_gap_eV": 0.65, "interface_energy_J_per_m2": 0.17, "values_are": "means over the cells", "cells_without_a_result": 0, "barrier_standard_error_eV": 0.08, "barrier_standard_error_is": "from the 0.14 eV by which such a contact's cells usually scatter", "chemical_potentials_against_the_elements_eV": {"Ge": 0.0, "V": 0.0}, "cells": [{"contact_face": "(211)", "contact_strains_percent": [4.9, -0.4], "area_angstrom2": 91.1, "formula": "Ge112V83", "electron_barrier_eV": 0.44, "hole_barrier_eV": 0.21, "interface_energy_J_per_m2": 0.32, "rough_electron_barriers_at_the_semiconductors_upper_and_lower_faces_from_the_field_in_its_middle_eV": [0.51, 0.38], "k_mesh": [4, 2, 1], "largest_force_eV_per_angstrom": 0.065, "relaxation_settled": true, "thickest_mixed_layer_angstrom": 1.8, "contact_atoms": 83, "contact_atoms_over_3.6_angstrom_from_the_semiconductors": 43, "structure_from_the_learned_potential": {"lattice_angstrom": [[4.013, 5.676, 0.0], [-12.04, 5.676, 0.0], [4.25, -3.481, 39.405]], "species": ["V", "V", "V", "V", "V", "V", "V", "V", "Ge", "V", "V", "V", "V", "V", "V", "V", "Ge", "Ge", "Ge", "V", "V", "Ge", "V", "V", "Ge", "Ge", "Ge", "Ge", "Ge", "Ge", "Ge", "Ge", "Ge", "Ge", "Ge", "Ge", "Ge", "Ge", "Ge", "Ge", "Ge", "Ge", "Ge", "Ge", "Ge", "Ge", "Ge", "Ge", "Ge", "Ge", "Ge", "Ge", "Ge", "Ge", "Ge", "Ge", "Ge", "Ge", "Ge", "Ge", "Ge", "Ge", "Ge", "Ge", "Ge", "Ge", "Ge", "Ge", "Ge", "Ge", "Ge", "Ge", "Ge", "Ge", "Ge", "Ge", "Ge", "Ge", "Ge", "Ge", "Ge", "Ge", "Ge", "Ge", "Ge", "Ge", "Ge", "Ge", "Ge", "Ge", "Ge", "Ge", "Ge", "Ge", "Ge", "Ge", "Ge", "Ge", "Ge", "Ge", "Ge", "Ge", "Ge", "Ge", "Ge", "Ge", "Ge", "Ge", "Ge", "Ge", "Ge", "Ge", "Ge", "Ge", "Ge", "Ge", "Ge", "Ge", "Ge", "Ge", "Ge", "Ge", "Ge", "V", "V", "Ge", "Ge", "Ge", "Ge", "Ge", "Ge", "V", "V", "V", "V", "V", "V", "Ge", "Ge", "V", "V", "V", "V", "V", "V", "V", "V", "V", "V", "V", "V", "V", "V", "V", "V", "V", "V", "V", "V", "V", "V", "V", "V", "V", "V", "V", "V", "V", "V", "V", "V", "V", "V", "V", "V", "V", "V", "V", "V", "V", "V", "V", "V", "V", "V", "V", "V", "V", "V", "V", "V", "V", "V", "V", "V"], "cartesian_positions_angstrom": [[-11.066, 6.686, -15.077], [-6.065, 8.082, -14.766], [0.099, 5.233, -14.831], [2.562, 6.045, -14.81], [-5.042, 3.916, -14.602], [-8.493, 7.37, -14.71], [-3.491, 8.813, -14.578], [-2.492, 4.706, -14.644], [-1.237, 7.056, -13.736], [-2.851, 2.337, -13.729], [2.228, 3.675, -13.686], [-7.264, 10.032, -13.595], [-0.269, 2.982, -13.621], [-3.796, 6.624, -13.432], [-8.749, 5.018, -13.387], [-6.343, 5.786, -13.292], [-10.29, 6.92, -12.822], [-5.474, 8.383, -12.403], [-3.998, 4.369, -12.371], [-0.669, 0.652, -12.5], [0.966, 5.659, -12.449], [-6.672, 3.418, -12.155], [-1.462, 5.051, -12.186], [-7.949, 7.467, -12.093], [-1.92, 2.711, -11.536], [-8.673, 9.739, -11.469], [0.681, 3.36, -11.32], [-7.91, 5.278, -10.754], [-2.124, 7.253, -10.362], [-6.076, 7.132, -10.27], [-4.054, 5.665, -10.193], [-9.931, 7.343, -10.086], [-0.156, 5.621, -10.017], [-11.888, 5.727, -9.832], [-2.031, 1.182, -9.723], [-8.029, 4.332, -8.24], [-2.055, 8.481, -8.125], [-5.962, 8.453, -8.102], [-4.071, 4.284, -8.089], [-0.036, 4.23, -7.982], [-2.073, 2.869, -7.951], [2.038, 2.883, -7.95], [-7.945, 9.874, -7.944], [-6.02, 7.095, -6.02], [-2.007, 7.095, -6.02], [-10.033, 7.095, -6.02], [-2.007, 1.419, -6.02], [-8.027, 5.676, -6.02], [-4.013, 5.676, -6.02], [0.0, 0.0, -6.02], [0.0, 5.676, -6.02], [-8.027, 4.257, -4.013], [-4.013, 4.257, -4.013], [-8.027, 9.932, -4.013], [0.0, 4.257, -4.013], [-6.02, 8.514, -4.013], [-6.02, 2.838, -4.013], [2.007, 2.838, -4.013], [-2.007, 2.838, -4.013], [-6.02, 7.095, -2.007], [-2.007, 7.095, -2.007], [-10.033, 7.095, -2.007], [-2.007, 1.419, -2.007], [-8.027, 5.676, -2.007], [-4.013, 5.676, -2.007], [0.0, 0.0, -2.007], [0.0, 5.676, -2.007], [-8.027, 4.257, 0.0], [-4.013, 4.257, 0.0], [-8.027, 9.932, 0.0], [0.0, 4.257, 0.0], [-6.02, 8.514, 0.0], [-6.02, 2.838, 0.0], [2.007, 2.838, 0.0], [-2.007, 2.838, 0.0], [-6.02, 7.095, 2.007], [-2.007, 7.095, 2.007], [-10.033, 7.095, 2.007], [-2.007, 1.419, 2.007], [-8.027, 5.676, 2.007], [-4.013, 5.676, 2.007], [0.0, 0.0, 2.007], [0.0, 5.676, 2.007], [-8.027, 4.257, 4.013], [-4.013, 4.257, 4.013], [-8.027, 9.932, 4.013], [0.0, 4.257, 4.013], [-6.02, 8.514, 4.013], [-6.02, 2.838, 4.013], [2.007, 2.838, 4.013], [-2.007, 2.838, 4.013], [-6.02, 7.095, 6.02], [-2.007, 7.095, 6.02], [-10.033, 7.095, 6.02], [-2.007, 1.419, 6.02], [-8.027, 5.676, 6.02], [-4.013, 5.676, 6.02], [0.0, 0.0, 6.02], [0.0, 5.676, 6.02], [-8.063, 4.179, 7.947], [-1.997, 2.91, 7.961], [-2.021, 8.502, 7.998], [-10.004, 8.534, 8.059], [-4.042, 4.27, 8.048], [0.037, 4.287, 8.062], [-6.061, 8.464, 8.078], [-8.017, 9.97, 8.115], [-8.097, 5.518, 9.946], [-1.938, 1.508, 9.928], [-2.018, 7.038, 9.96], [-9.979, 7.084, 10.056], [0.09, 5.779, 10.039], [-6.136, 6.997, 10.081], [-4.081, 5.665, 10.092], [0.027, 0.097, 10.164], [-1.966, 3.128, 11.747], [-2.144, 8.454, 11.936], [-8.179, 4.151, 11.989], [-4.137, 4.26, 12.178], [-6.164, 8.173, 12.288], [-0.255, 4.812, 12.27], [-9.498, 7.369, 12.471], [-8.059, 11.176, 12.671], [-8.103, 9.039, 13.795], [-7.829, 5.855, 13.846], [-2.298, 6.801, 13.782], [1.382, 3.514, 13.838], [-5.223, 6.028, 13.868], [-1.233, 2.409, 13.946], [-3.722, 1.764, 13.961], [-5.93, 10.283, 14.132], [-2.796, 4.508, 14.73], [-11.102, 6.69, 14.861], [-5.181, 3.691, 14.821], [2.424, 5.783, 14.896], [-0.228, 5.196, 14.847], [-6.079, 7.994, 15.132], [-3.625, 8.932, 15.31], [-8.559, 7.379, 15.594], [-3.967, 6.384, 16.071], [-6.527, 5.665, 16.159], [-1.451, 7.141, 16.119], [-0.36, 2.916, 16.146], [-7.464, 9.916, 16.262], [2.081, 3.666, 16.271], [-2.897, 2.158, 16.223], [-9.06, 5.038, 16.458], [-4.257, 4.02, 17.25], [-1.797, 4.763, 17.25], [-0.757, 0.5, 17.328], [0.72, 5.481, 17.328], [-10.331, 6.943, 17.469], [-5.212, 8.283, 17.457], [-6.668, 3.346, 17.566], [-7.655, 7.63, 17.802], [-8.08, 5.221, 18.73], [-6.621, 10.206, 18.69], [-5.539, 5.906, 18.579], [-2.083, 2.368, 18.56], [-9.144, 9.522, 18.7], [-0.555, 7.315, 18.551], [0.399, 3.096, 18.606], [-3.05, 6.597, 18.559], [-4.384, 8.5, 19.824], [-6.901, 7.813, 19.968], [-5.847, 3.53, 19.836], [1.555, 5.68, 19.822], [-9.491, 7.098, 19.902], [-0.927, 4.949, 19.777], [0.022, 0.718, 19.859], [-3.38, 4.232, 19.758], [-4.694, 6.1, 20.988], [-7.251, 5.414, 21.033], [-2.188, 6.79, 20.993], [1.179, 3.287, 21.042], [-9.807, 4.736, 21.073], [-1.28, 2.558, 21.069], [-8.329, 9.709, 21.097], [-3.728, 1.833, 21.032], [-5.027, 3.703, 22.208], [-3.576, 8.683, 22.124], [-2.562, 4.412, 22.224], [-11.179, 6.599, 22.329], [-6.098, 8.012, 22.219], [2.376, 5.881, 22.325], [-8.652, 7.296, 22.255], [-0.105, 5.143, 22.276], [-1.365, 6.974, 23.468], [-3.868, 6.29, 23.403], [-2.921, 2.015, 23.608], [-7.512, 9.892, 23.45], [-6.385, 5.611, 23.354], [1.968, 3.502, 23.386], [-8.973, 4.947, 23.408], [-0.442, 2.787, 23.613]]}, "structure_relaxed_in_r2scan": {"lattice_angstrom": [[4.013, 5.676, 0.0], [-12.04, 5.676, 0.0], [4.131, -3.587, 39.223]], "species": ["V", "V", "V", "V", "V", "V", "V", "V", "Ge", "V", "V", "V", "V", "V", "V", "V", "Ge", "Ge", "Ge", "V", "V", "Ge", "V", "V", "Ge", "Ge", "Ge", "Ge", "Ge", "Ge", "Ge", "Ge", "Ge", "Ge", "Ge", "Ge", "Ge", "Ge", "Ge", "Ge", "Ge", "Ge", "Ge", "Ge", "Ge", "Ge", "Ge", "Ge", "Ge", "Ge", "Ge", "Ge", "Ge", "Ge", "Ge", "Ge", "Ge", "Ge", "Ge", "Ge", "Ge", "Ge", "Ge", "Ge", "Ge", "Ge", "Ge", "Ge", "Ge", "Ge", "Ge", "Ge", "Ge", "Ge", "Ge", "Ge", "Ge", "Ge", "Ge", "Ge", "Ge", "Ge", "Ge", "Ge", "Ge", "Ge", "Ge", "Ge", "Ge", "Ge", "Ge", "Ge", "Ge", "Ge", "Ge", "Ge", "Ge", "Ge", "Ge", "Ge", "Ge", "Ge", "Ge", "Ge", "Ge", "Ge", "Ge", "Ge", "Ge", "Ge", "Ge", "Ge", "Ge", "Ge", "Ge", "Ge", "Ge", "Ge", "Ge", "Ge", "Ge", "Ge", "Ge", "V", "V", "Ge", "Ge", "Ge", "Ge", "Ge", "Ge", "V", "V", "V", "V", "V", "V", "Ge", "Ge", "V", "V", "V", "V", "V", "V", "V", "V", "V", "V", "V", "V", "V", "V", "V", "V", "V", "V", "V", "V", "V", "V", "V", "V", "V", "V", "V", "V", "V", "V", "V", "V", "V", "V", "V", "V", "V", "V", "V", "V", "V", "V", "V", "V", "V", "V", "V", "V", "V", "V", "V", "V", "V", "V", "V", "V"], "cartesian_positions_angstrom": [[-10.999, 6.681, -15.115], [-5.989, 8.07, -14.646], [0.102, 5.246, -14.827], [2.595, 6.012, -14.861], [-5.03, 3.927, -14.534], [-8.421, 7.375, -14.691], [-3.446, 8.779, -14.503], [-2.463, 4.718, -14.593], [-1.192, 7.058, -13.649], [-2.818, 2.346, -13.737], [2.238, 3.659, -13.723], [-7.2, 10.019, -13.57], [-0.263, 2.955, -13.671], [-3.772, 6.695, -13.271], [-8.675, 4.967, -13.283], [-6.296, 5.76, -13.229], [-10.271, 6.879, -12.839], [-5.581, 8.414, -12.229], [-3.994, 4.367, -12.326], [-0.665, 0.623, -12.605], [0.961, 5.662, -12.477], [-6.661, 3.368, -12.091], [-1.47, 5.011, -12.212], [-7.998, 7.442, -12.051], [-1.893, 2.655, -11.522], [-8.697, 9.76, -11.481], [0.666, 3.337, -11.386], [-7.964, 5.252, -10.704], [-2.159, 7.225, -10.274], [-6.138, 7.085, -10.162], [-4.093, 5.68, -10.136], [-9.943, 7.375, -10.116], [-0.15, 5.605, -10.05], [-11.901, 5.734, -9.843], [-2.032, 1.169, -9.666], [-8.033, 4.305, -8.216], [-2.051, 8.492, -8.09], [-5.992, 8.46, -8.069], [-4.068, 4.271, -8.066], [-0.038, 4.246, -7.998], [-2.065, 2.882, -7.932], [2.023, 2.878, -7.962], [-7.972, 9.886, -7.946], [-6.02, 7.095, -6.02], [-2.007, 7.095, -6.02], [-10.033, 7.095, -6.02], [-2.007, 1.419, -6.02], [-8.027, 5.676, -6.02], [-4.013, 5.676, -6.02], [0.0, 0.0, -6.02], [0.0, 5.676, -6.02], [-8.027, 4.257, -4.013], [-4.013, 4.257, -4.013], [-8.027, 9.932, -4.013], [0.0, 4.257, -4.013], [-6.02, 8.514, -4.013], [-6.02, 2.838, -4.013], [2.007, 2.838, -4.013], [-2.007, 2.838, -4.013], [-6.02, 7.095, -2.007], [-2.007, 7.095, -2.007], [-10.033, 7.095, -2.007], [-2.007, 1.419, -2.007], [-8.027, 5.676, -2.007], [-4.013, 5.676, -2.007], [0.0, 0.0, -2.007], [0.0, 5.676, -2.007], [-8.027, 4.257, 0.0], [-4.013, 4.257, 0.0], [-8.027, 9.932, 0.0], [0.0, 4.257, 0.0], [-6.02, 8.514, 0.0], [-6.02, 2.838, 0.0], [2.007, 2.838, 0.0], [-2.007, 2.838, 0.0], [-6.02, 7.095, 2.007], [-2.007, 7.095, 2.007], [-10.033, 7.095, 2.007], [-2.007, 1.419, 2.007], [-8.027, 5.676, 2.007], [-4.013, 5.676, 2.007], [0.0, 0.0, 2.007], [0.0, 5.676, 2.007], [-8.027, 4.257, 4.013], [-4.013, 4.257, 4.013], [-8.027, 9.932, 4.013], [0.0, 4.257, 4.013], [-6.02, 8.514, 4.013], [-6.02, 2.838, 4.013], [2.007, 2.838, 4.013], [-2.007, 2.838, 4.013], [-6.02, 7.095, 6.02], [-2.007, 7.095, 6.02], [-10.033, 7.095, 6.02], [-2.007, 1.419, 6.02], [-8.027, 5.676, 6.02], [-4.013, 5.676, 6.02], [0.0, 0.0, 6.02], [0.0, 5.676, 6.02], [-8.058, 4.183, 7.944], [-2.0, 2.921, 7.951], [-2.018, 8.504, 7.993], [-9.997, 8.543, 8.06], [-4.039, 4.278, 8.046], [0.041, 4.292, 8.064], [-6.063, 8.47, 8.065], [-8.014, 9.981, 8.11], [-8.084, 5.54, 9.917], [-1.963, 1.547, 9.923], [-2.024, 7.05, 9.958], [-9.962, 7.098, 10.061], [0.089, 5.793, 10.037], [-6.134, 7.021, 10.067], [-4.082, 5.679, 10.083], [0.02, 0.146, 10.138], [-1.949, 3.172, 11.754], [-2.181, 8.479, 11.922], [-8.203, 4.204, 11.977], [-4.156, 4.246, 12.164], [-6.264, 8.346, 12.182], [-0.271, 4.889, 12.291], [-9.496, 7.384, 12.504], [-7.957, 11.178, 12.647], [-8.039, 9.072, 13.831], [-7.754, 5.861, 13.905], [-2.331, 6.841, 13.795], [1.419, 3.528, 13.843], [-5.17, 6.0, 13.866], [-1.222, 2.388, 13.937], [-3.728, 1.758, 13.916], [-5.841, 10.266, 14.203], [-2.749, 4.504, 14.711], [-11.029, 6.693, 14.857], [-5.142, 3.702, 14.869], [2.445, 5.774, 14.906], [-0.173, 5.192, 14.832], [-6.039, 7.974, 15.124], [-3.597, 8.973, 15.323], [-8.531, 7.39, 15.626], [-3.934, 6.418, 16.09], [-6.465, 5.709, 16.215], [-1.408, 7.169, 16.104], [-0.336, 2.908, 16.131], [-7.416, 9.954, 16.322], [2.112, 3.692, 16.285], [-2.861, 2.152, 16.18], [-9.029, 5.07, 16.557], [-4.19, 4.033, 17.249], [-1.776, 4.766, 17.196], [-0.756, 0.525, 17.352], [0.732, 5.493, 17.306], [-10.315, 6.979, 17.54], [-5.161, 8.318, 17.515], [-6.611, 3.379, 17.599], [-7.608, 7.686, 17.838], [-8.043, 5.245, 18.758], [-6.615, 10.232, 18.73], [-5.485, 5.931, 18.582], [-2.084, 2.376, 18.49], [-9.18, 9.57, 18.71], [-0.517, 7.327, 18.475], [0.376, 3.106, 18.574], [-2.98, 6.612, 18.548], [-4.329, 8.503, 19.808], [-6.893, 7.811, 19.943], [-5.782, 3.53, 19.791], [1.522, 5.672, 19.774], [-9.518, 7.111, 19.893], [-0.933, 4.96, 19.698], [-0.021, 0.718, 19.829], [-3.325, 4.218, 19.691], [-4.654, 6.067, 20.914], [-7.256, 5.394, 20.974], [-2.136, 6.746, 20.905], [1.094, 3.242, 21.006], [-9.846, 4.71, 21.016], [-1.32, 2.516, 20.991], [-8.412, 9.68, 21.057], [-3.705, 1.756, 20.941], [-5.01, 3.639, 22.075], [-3.593, 8.619, 21.988], [-2.561, 4.34, 22.148], [-11.285, 6.547, 22.255], [-6.17, 7.932, 22.09], [2.301, 5.815, 22.262], [-8.757, 7.238, 22.136], [-0.144, 5.054, 22.217], [-1.393, 6.859, 23.325], [-3.894, 6.177, 23.258], [-2.97, 1.928, 23.521], [-7.627, 9.798, 23.303], [-6.443, 5.512, 23.19], [1.876, 3.403, 23.296], [-9.076, 4.847, 23.243], [-0.537, 2.701, 23.509]]}}, {"contact_face": "(110)", "contact_strains_percent": [-4.8, -4.8], "area_angstrom2": 45.6, "formula": "Ge52V50", "electron_barrier_eV": 0.64, "hole_barrier_eV": 0.01, "interface_energy_J_per_m2": -0.0, "rough_electron_barriers_at_the_semiconductors_upper_and_lower_faces_from_the_field_in_its_middle_eV": [0.72, 0.57], "k_mesh": [4, 4, 1], "largest_force_eV_per_angstrom": 0.082, "relaxation_settled": true, "thickest_mixed_layer_angstrom": 4.4, "contact_atoms": 50, "contact_atoms_over_3.6_angstrom_from_the_semiconductors": 18, "structure_from_the_learned_potential": {"lattice_angstrom": [[4.013, 5.676, 0.0], [-4.013, 5.676, 0.0], [3.377, -1.292, 38.356]], "species": ["V", "V", "V", "V", "V", "V", "V", "V", "Ge", "Ge", "V", "V", "V", "V", "V", "V", "V", "V", "Ge", "V", "Ge", "Ge", "Ge", "V", "Ge", "Ge", "Ge", "Ge", "Ge", "Ge", "Ge", "Ge", "Ge", "Ge", "Ge", "Ge", "Ge", "Ge", "Ge", "Ge", "Ge", "Ge", "Ge", "Ge", "Ge", "Ge", "Ge", "Ge", "Ge", "Ge", "Ge", "Ge", "Ge", "Ge", "Ge", "Ge", "Ge", "Ge", "Ge", "Ge", "Ge", "Ge", "Ge", "V", "Ge", "Ge", "Ge", "Ge", "Ge", "V", "V", "V", "V", "V", "V", "V", "Ge", "Ge", "V", "V", "V", "V", "V", "V", "V", "V", "V", "V", "V", "V", "V", "V", "V", "V", "V", "V", "V", "V", "V", "V", "V", "V"], "cartesian_positions_angstrom": [[-1.356, 2.88, -16.334], [-1.368, 5.838, -16.327], [2.662, 5.583, -16.283], [0.669, 7.136, -16.185], [0.621, 1.466, -16.144], [0.656, 9.958, -16.137], [0.625, 4.296, -16.131], [-1.367, 8.566, -16.112], [-1.386, 4.416, -14.338], [2.654, 7.045, -14.332], [-1.346, 7.085, -13.994], [0.644, 5.712, -13.848], [2.636, 4.293, -13.83], [0.719, 8.533, -13.844], [-3.39, 5.709, -13.761], [0.515, 2.944, -13.742], [2.881, 6.504, -11.903], [-1.417, 4.934, -11.876], [-2.545, 7.37, -11.816], [0.01, 7.12, -11.742], [0.086, 9.851, -11.71], [1.118, 4.659, -11.571], [1.775, 8.273, -10.523], [0.091, 2.9, -10.1], [0.366, 0.188, -9.763], [-1.03, 6.114, -9.588], [-0.022, 4.394, -8.049], [2.04, 2.603, -8.284], [-1.978, 2.891, -7.996], [-0.055, 9.88, -7.983], [-2.007, 7.095, -6.02], [2.007, 7.095, -6.02], [-4.013, 5.676, -6.02], [0.0, 5.676, -6.02], [0.0, 9.932, -4.013], [0.0, 4.257, -4.013], [-2.007, 8.514, -4.013], [-2.007, 2.838, -4.013], [-2.007, 7.095, -2.007], [2.007, 7.095, -2.007], [-4.013, 5.676, -2.007], [0.0, 5.676, -2.007], [0.0, 9.932, 0.0], [0.0, 4.257, 0.0], [-2.007, 8.514, 0.0], [-2.007, 2.838, 0.0], [-2.007, 7.095, 2.007], [2.007, 7.095, 2.007], [-4.013, 5.676, 2.007], [0.0, 5.676, 2.007], [0.0, 9.932, 4.013], [0.0, 4.257, 4.013], [-2.007, 8.514, 4.013], [-2.007, 2.838, 4.013], [-2.007, 7.095, 6.02], [2.007, 7.095, 6.02], [-4.013, 5.676, 6.02], [0.0, 5.676, 6.02], [-1.651, 2.625, 8.123], [1.645, 2.627, 8.118], [0.004, -0.11, 8.568], [0.003, 4.51, 8.278], [-0.002, 8.817, 8.739], [0.001, 1.773, 10.104], [0.003, 7.435, 10.773], [-2.4, 5.688, 10.862], [2.406, 5.688, 10.861], [-1.804, 3.172, 11.01], [1.809, 3.171, 11.009], [0.003, 5.011, 10.968], [-1.881, 7.262, 12.914], [1.892, 7.263, 12.917], [0.004, 3.061, 12.987], [0.005, 0.218, 12.982], [2.041, 4.47, 13.141], [-2.031, 4.47, 13.144], [0.005, 8.809, 13.493], [0.006, 5.712, 13.5], [0.005, 1.599, 15.201], [2.039, 2.999, 15.305], [-2.029, 3.0, 15.31], [-1.982, 5.858, 15.311], [1.993, 5.858, 15.314], [0.007, 10.237, 15.486], [0.007, 4.298, 15.488], [0.007, 7.266, 15.493], [0.005, 2.968, 17.618], [0.005, 5.827, 17.641], [-1.986, 7.262, 17.584], [1.996, 7.26, 17.597], [0.006, 8.692, 17.64], [2.015, 4.42, 17.63], [-2.001, 4.423, 17.634], [0.007, 0.2, 17.617], [0.002, 4.42, 19.892], [-0.011, 7.26, 19.918], [2.011, 3.018, 19.878], [-2.0, 2.972, 19.9], [0.011, 10.094, 19.885], [2.012, 5.871, 19.887], [-1.996, 5.826, 19.877], [0.024, 1.585, 19.892]]}, "structure_relaxed_in_r2scan": {"lattice_angstrom": [[4.013, 5.676, 0.0], [-4.013, 5.676, 0.0], [3.376, -1.221, 38.306]], "species": ["V", "V", "V", "V", "V", "V", "V", "V", "Ge", "Ge", "V", "V", "V", "V", "V", "V", "V", "V", "Ge", "V", "Ge", "Ge", "Ge", "V", "Ge", "Ge", "Ge", "Ge", "Ge", "Ge", "Ge", "Ge", "Ge", "Ge", "Ge", "Ge", "Ge", "Ge", "Ge", "Ge", "Ge", "Ge", "Ge", "Ge", "Ge", "Ge", "Ge", "Ge", "Ge", "Ge", "Ge", "Ge", "Ge", "Ge", "Ge", "Ge", "Ge", "Ge", "Ge", "Ge", "Ge", "Ge", "Ge", "V", "Ge", "Ge", "Ge", "Ge", "Ge", "V", "V", "V", "V", "V", "V", "V", "Ge", "Ge", "V", "V", "V", "V", "V", "V", "V", "V", "V", "V", "V", "V", "V", "V", "V", "V", "V", "V", "V", "V", "V", "V", "V", "V"], "cartesian_positions_angstrom": [[-1.365, 2.854, -16.318], [-1.375, 5.848, -16.321], [2.656, 5.52, -16.262], [0.66, 7.126, -16.157], [0.589, 1.441, -16.128], [0.657, 9.921, -16.117], [0.601, 4.279, -16.078], [-1.398, 8.543, -16.066], [-1.413, 4.418, -14.303], [2.637, 6.994, -14.306], [-1.379, 7.087, -14.0], [0.625, 5.696, -13.798], [2.618, 4.246, -13.774], [0.731, 8.51, -13.846], [-3.411, 5.678, -13.718], [0.488, 2.919, -13.851], [2.847, 6.391, -11.881], [-1.524, 5.072, -11.857], [-2.639, 7.435, -11.86], [-0.044, 7.1, -11.834], [0.034, 9.781, -11.655], [0.986, 4.618, -11.497], [1.8, 8.322, -10.639], [0.095, 2.801, -9.939], [0.241, 0.192, -9.7], [-1.227, 6.447, -9.588], [-0.13, 4.561, -8.175], [1.996, 2.719, -8.139], [-1.944, 2.867, -8.038], [-0.017, 9.863, -7.954], [-2.007, 7.095, -6.02], [2.007, 7.095, -6.02], [-4.013, 5.676, -6.02], [0.0, 5.676, -6.02], [0.0, 9.932, -4.013], [0.0, 4.257, -4.013], [-2.007, 8.514, -4.013], [-2.007, 2.838, -4.013], [-2.007, 7.095, -2.007], [2.007, 7.095, -2.007], [-4.013, 5.676, -2.007], [0.0, 5.676, -2.007], [0.0, 9.932, 0.0], [0.0, 4.257, 0.0], [-2.007, 8.514, 0.0], [-2.007, 2.838, 0.0], [-2.007, 7.095, 2.007], [2.007, 7.095, 2.007], [-4.013, 5.676, 2.007], [0.0, 5.676, 2.007], [0.0, 9.932, 4.013], [0.0, 4.257, 4.013], [-2.007, 8.514, 4.013], [-2.007, 2.838, 4.013], [-2.007, 7.095, 6.02], [2.007, 7.095, 6.02], [-4.013, 5.676, 6.02], [0.0, 5.676, 6.02], [-1.71, 2.644, 8.102], [1.712, 2.645, 8.102], [0.001, -0.089, 8.542], [0.0, 4.538, 8.361], [0.001, 8.862, 8.845], [0.001, 1.92, 9.878], [0.003, 7.499, 10.887], [-2.417, 5.78, 10.881], [2.415, 5.784, 10.882], [-1.734, 3.201, 11.077], [1.736, 3.203, 11.074], [0.0, 5.068, 10.978], [-1.818, 7.334, 12.988], [1.824, 7.337, 13.0], [0.0, 3.089, 13.076], [0.002, 0.303, 12.958], [2.043, 4.549, 13.146], [-2.038, 4.549, 13.147], [0.003, 8.913, 13.562], [0.005, 5.744, 13.557], [0.005, 1.664, 15.224], [2.039, 3.066, 15.337], [-2.054, 3.051, 15.372], [-1.979, 5.921, 15.321], [1.978, 5.936, 15.359], [-0.0, 10.35, 15.54], [-0.004, 4.318, 15.534], [-0.007, 7.321, 15.552], [0.012, 3.009, 17.604], [0.0, 5.846, 17.729], [-1.994, 7.316, 17.536], [1.955, 7.315, 17.674], [-0.003, 8.774, 17.74], [2.01, 4.492, 17.622], [-2.007, 4.46, 17.629], [0.014, 0.272, 17.609], [-0.008, 4.447, 19.894], [-0.031, 7.308, 19.983], [1.992, 3.1, 19.802], [-2.026, 3.0, 19.926], [0.002, 10.16, 19.922], [1.989, 5.928, 19.899], [-2.005, 5.836, 19.812], [0.037, 1.625, 19.839]]}}, {"contact_face": "(100)", "contact_strains_percent": [0.9, -4.8], "area_angstrom2": 68.3, "formula": "Ge75V68", "electron_barrier_eV": 0.65, "hole_barrier_eV": -0.0, "interface_energy_J_per_m2": 0.19, "rough_electron_barriers_at_the_semiconductors_upper_and_lower_faces_from_the_field_in_its_middle_eV": [0.8, 0.51], "k_mesh": [6, 2, 1], "largest_force_eV_per_angstrom": 0.086, "relaxation_settled": true, "thickest_mixed_layer_angstrom": 2.0, "contact_atoms": 68, "contact_atoms_over_3.6_angstrom_from_the_semiconductors": 34, "structure_from_the_learned_potential": {"lattice_angstrom": [[0.0, 5.676, 0.0], [-12.04, 0.0, 0.0], [-4.962, 1.187, 37.204]], "species": ["V", "V", "V", "V", "V", "V", "V", "V", "V", "V", "V", "V", "V", "V", "V", "V", "Ge", "Ge", "V", "V", "V", "V", "V", "V", "Ge", "Ge", "Ge", "Ge", "Ge", "V", "Ge", "Ge", "Ge", "Ge", "Ge", "Ge", "Ge", "Ge", "Ge", "Ge", "Ge", "Ge", "Ge", "Ge", "Ge", "Ge", "Ge", "Ge", "Ge", "Ge", "Ge", "Ge", "Ge", "Ge", "Ge", "Ge", "Ge", "Ge", "Ge", "Ge", "Ge", "Ge", "Ge", "Ge", "Ge", "Ge", "Ge", "Ge", "Ge", "Ge", "Ge", "Ge", "Ge", "Ge", "Ge", "Ge", "Ge", "Ge", "Ge", "Ge", "Ge", "Ge", "Ge", "Ge", "Ge", "Ge", "Ge", "Ge", "Ge", "Ge", "Ge", "Ge", "Ge", "Ge", "V", "V", "V", "V", "V", "Ge", "Ge", "Ge", "Ge", "V", "V", "V", "V", "V", "V", "V", "V", "V", "V", "V", "V", "V", "V", "V", "V", "V", "V", "V", "V", "V", "V", "V", "V", "V", "V", "V", "V", "V", "V", "V", "V", "V", "V", "V", "V", "V", "V", "V", "V"], "cartesian_positions_angstrom": [[-9.619, 1.066, -15.145], [-6.512, 3.83, -15.122], [-9.589, 3.888, -15.118], [-6.548, 1.001, -15.072], [-0.591, 3.857, -15.02], [-3.537, 0.993, -14.989], [-0.562, 1.025, -15.004], [-3.558, 3.827, -14.974], [-8.073, 5.278, -13.785], [-8.055, 2.468, -13.709], [-11.086, 2.523, -13.556], [-11.074, 5.277, -13.56], [-5.093, 2.368, -13.481], [-5.076, 5.256, -13.462], [-2.04, 5.261, -13.432], [-2.047, 2.418, -13.421], [-9.467, 1.077, -12.309], [-6.739, 3.857, -12.143], [-3.674, 1.009, -11.954], [-3.656, 3.779, -11.943], [-0.376, 3.832, -11.954], [-9.379, 4.061, -11.95], [-0.349, 1.016, -11.935], [-6.849, 0.855, -11.926], [-2.035, 5.26, -10.726], [-2.007, 2.361, -10.549], [-5.369, 2.326, -10.494], [-10.764, 2.439, -10.523], [-5.078, 5.245, -10.397], [-8.114, 2.484, -10.352], [-11.094, 5.308, -10.199], [-8.436, 5.562, -9.97], [-2.03, 2.946, -8.102], [-5.992, 2.787, -8.065], [-9.996, 2.742, -8.047], [-4.109, 4.4, -8.097], [-11.947, 4.294, -8.041], [-8.012, 4.197, -7.99], [-2.007, 1.419, -6.02], [-10.033, 1.419, -6.02], [-6.02, 1.419, -6.02], [0.0, 0.0, -6.02], [-8.027, 0.0, -6.02], [-4.013, 0.0, -6.02], [0.0, 4.257, -4.013], [-8.027, 4.257, -4.013], [-4.013, 4.257, -4.013], [-10.033, 2.838, -4.013], [-6.02, 2.838, -4.013], [-2.007, 2.838, -4.013], [-10.033, 1.419, -2.007], [-6.02, 1.419, -2.007], [-2.007, 1.419, -2.007], [-8.027, 0.0, -2.007], [-4.013, 0.0, -2.007], [0.0, 0.0, -2.007], [-8.027, 4.257, 0.0], [-4.013, 4.257, 0.0], [0.0, 4.257, 0.0], [-6.02, 2.838, 0.0], [-2.007, 2.838, 0.0], [-10.033, 2.838, 0.0], [-6.02, 1.419, 2.007], [-2.007, 1.419, 2.007], [-10.033, 1.419, 2.007], [-4.013, 0.0, 2.007], [0.0, 0.0, 2.007], [-8.027, 0.0, 2.007], [-4.013, 4.257, 4.013], [0.0, 4.257, 4.013], [-8.027, 4.257, 4.013], [-2.007, 2.838, 4.013], [-10.033, 2.838, 4.013], [-6.02, 2.838, 4.013], [-2.007, 1.419, 6.02], [-10.033, 1.419, 6.02], [-6.02, 1.419, 6.02], [0.0, 0.0, 6.02], [-8.027, 0.0, 6.02], [-4.013, 0.0, 6.02], [-4.016, 4.059, 7.826], [-10.034, 2.913, 7.946], [-8.034, 4.34, 8.12], [0.005, 4.338, 8.12], [-1.937, 2.779, 8.104], [-6.096, 2.776, 8.104], [-4.018, 5.578, 9.649], [-10.035, 1.489, 9.905], [-6.086, 1.446, 10.243], [-1.948, 1.446, 10.242], [-8.108, 5.637, 10.291], [-11.966, 5.639, 10.289], [-4.018, 3.688, 11.454], [-10.031, 3.474, 11.48], [-4.019, 0.887, 11.806], [-5.653, 2.29, 12.846], [-2.382, 2.292, 12.839], [-11.642, 4.925, 12.842], [-8.421, 4.92, 12.851], [-5.717, 5.102, 13.055], [-2.323, 5.1, 13.051], [-11.702, 2.122, 13.039], [-8.368, 2.123, 13.047], [-10.034, 3.623, 14.336], [-10.033, 0.681, 14.338], [-4.019, 3.612, 14.389], [-4.02, 0.849, 14.462], [-1.004, 3.614, 14.538], [-7.026, 3.613, 14.554], [-7.059, 0.777, 14.643], [-0.973, 0.776, 14.628], [-8.575, 2.184, 15.971], [-11.487, 2.186, 15.954], [-8.535, 5.017, 15.971], [-11.526, 5.018, 15.954], [-2.54, 5.046, 15.97], [-5.495, 5.045, 15.988], [-2.498, 2.225, 15.968], [-5.536, 2.225, 15.985], [-4.022, 0.792, 17.502], [-0.996, 0.78, 17.518], [-10.025, 0.76, 17.502], [-7.029, 0.776, 17.552], [-4.022, 3.635, 17.502], [-0.998, 3.619, 17.511], [-10.024, 3.598, 17.497], [-7.027, 3.616, 17.548], [-5.527, 5.044, 19.083], [-2.519, 5.05, 19.032], [-11.511, 5.027, 19.044], [-8.525, 5.023, 19.094], [-5.526, 2.208, 19.085], [-2.52, 2.215, 19.036], [-11.512, 2.191, 19.038], [-8.524, 2.186, 19.09], [-7.026, 3.612, 20.644], [-4.024, 3.64, 20.597], [-0.991, 3.627, 20.537], [-10.017, 3.6, 20.624], [-7.024, 0.775, 20.64], [-4.024, 0.805, 20.589], [-0.99, 0.791, 20.53], [-10.014, 0.763, 20.617]]}, "structure_relaxed_in_r2scan": {"lattice_angstrom": [[0.0, 5.676, 0.0], [-12.04, 0.0, 0.0], [-4.952, 1.175, 37.135]], "species": ["V", "V", "V", "V", "V", "V", "V", "V", "V", "V", "V", "V", "V", "V", "V", "V", "Ge", "Ge", "V", "V", "V", "V", "V", "V", "Ge", "Ge", "Ge", "Ge", "Ge", "V", "Ge", "Ge", "Ge", "Ge", "Ge", "Ge", "Ge", "Ge", "Ge", "Ge", "Ge", "Ge", "Ge", "Ge", "Ge", "Ge", "Ge", "Ge", "Ge", "Ge", "Ge", "Ge", "Ge", "Ge", "Ge", "Ge", "Ge", "Ge", "Ge", "Ge", "Ge", "Ge", "Ge", "Ge", "Ge", "Ge", "Ge", "Ge", "Ge", "Ge", "Ge", "Ge", "Ge", "Ge", "Ge", "Ge", "Ge", "Ge", "Ge", "Ge", "Ge", "Ge", "Ge", "Ge", "Ge", "Ge", "Ge", "Ge", "Ge", "Ge", "Ge", "Ge", "Ge", "Ge", "V", "V", "V", "V", "V", "Ge", "Ge", "Ge", "Ge", "V", "V", "V", "V", "V", "V", "V", "V", "V", "V", "V", "V", "V", "V", "V", "V", "V", "V", "V", "V", "V", "V", "V", "V", "V", "V", "V", "V", "V", "V", "V", "V", "V", "V", "V", "V", "V", "V", "V", "V"], "cartesian_positions_angstrom": [[-9.61, 1.14, -15.182], [-6.499, 3.828, -15.139], [-9.585, 3.961, -15.173], [-6.533, 0.995, -15.123], [-0.612, 3.914, -15.011], [-3.524, 0.974, -14.948], [-0.589, 1.076, -14.97], [-3.546, 3.805, -14.914], [-8.056, 5.329, -13.791], [-8.053, 2.51, -13.721], [-11.083, 2.6, -13.566], [-11.056, 5.311, -13.637], [-5.111, 2.345, -13.461], [-5.074, 5.229, -13.462], [-2.042, 5.273, -13.434], [-2.052, 2.425, -13.388], [-9.479, 1.127, -12.316], [-6.745, 3.885, -12.119], [-3.731, 1.008, -11.981], [-3.624, 3.764, -11.956], [-0.396, 3.861, -11.942], [-9.403, 4.138, -11.979], [-0.274, 1.017, -11.977], [-6.88, 0.838, -11.904], [-2.035, 5.326, -10.745], [-2.006, 2.294, -10.512], [-5.397, 2.307, -10.468], [-10.748, 2.474, -10.507], [-5.061, 5.21, -10.35], [-8.125, 2.527, -10.316], [-11.089, 5.334, -10.136], [-8.424, 5.578, -9.944], [-2.036, 2.941, -8.099], [-6.01, 2.78, -8.045], [-10.005, 2.754, -8.04], [-4.131, 4.379, -8.073], [-11.961, 4.3, -8.025], [-8.036, 4.211, -7.974], [-2.007, 1.419, -6.02], [-10.033, 1.419, -6.02], [-6.02, 1.419, -6.02], [0.0, 0.0, -6.02], [-8.027, 0.0, -6.02], [-4.013, 0.0, -6.02], [0.0, 4.257, -4.013], [-8.027, 4.257, -4.013], [-4.013, 4.257, -4.013], [-10.033, 2.838, -4.013], [-6.02, 2.838, -4.013], [-2.007, 2.838, -4.013], [-10.033, 1.419, -2.007], [-6.02, 1.419, -2.007], [-2.007, 1.419, -2.007], [-8.027, 0.0, -2.007], [-4.013, 0.0, -2.007], [0.0, 0.0, -2.007], [-8.027, 4.257, 0.0], [-4.013, 4.257, 0.0], [0.0, 4.257, 0.0], [-6.02, 2.838, 0.0], [-2.007, 2.838, 0.0], [-10.033, 2.838, 0.0], [-6.02, 1.419, 2.007], [-2.007, 1.419, 2.007], [-10.033, 1.419, 2.007], [-4.013, 0.0, 2.007], [0.0, 0.0, 2.007], [-8.027, 0.0, 2.007], [-4.013, 4.257, 4.013], [0.0, 4.257, 4.013], [-8.027, 4.257, 4.013], [-2.007, 2.838, 4.013], [-10.033, 2.838, 4.013], [-6.02, 2.838, 4.013], [-2.007, 1.419, 6.02], [-10.033, 1.419, 6.02], [-6.02, 1.419, 6.02], [0.0, 0.0, 6.02], [-8.027, 0.0, 6.02], [-4.013, 0.0, 6.02], [-4.015, 4.07, 7.844], [-10.034, 2.895, 7.953], [-8.029, 4.325, 8.109], [-0.0, 4.323, 8.107], [-1.946, 2.763, 8.106], [-6.085, 2.764, 8.106], [-4.018, 5.65, 9.634], [-10.034, 1.448, 9.907], [-6.088, 1.446, 10.261], [-1.947, 1.443, 10.259], [-8.094, 5.602, 10.289], [-11.977, 5.603, 10.284], [-4.024, 3.75, 11.478], [-10.026, 3.456, 11.459], [-4.022, 0.912, 11.871], [-5.685, 2.361, 12.841], [-2.353, 2.363, 12.826], [-11.626, 4.873, 12.842], [-8.432, 4.866, 12.857], [-5.764, 5.129, 13.045], [-2.284, 5.129, 13.04], [-11.692, 2.107, 13.016], [-8.362, 2.103, 13.026], [-10.03, 3.627, 14.326], [-10.031, 0.65, 14.363], [-4.024, 3.672, 14.376], [-4.027, 0.891, 14.43], [-0.989, 3.621, 14.537], [-7.04, 3.618, 14.572], [-7.073, 0.797, 14.682], [-0.958, 0.803, 14.644], [-8.562, 2.174, 16.02], [-11.503, 2.183, 15.967], [-8.548, 5.018, 16.003], [-11.523, 5.021, 15.97], [-2.533, 5.097, 15.957], [-5.509, 5.09, 16.009], [-2.5, 2.275, 15.957], [-5.533, 2.267, 16.003], [-4.019, 0.873, 17.471], [-1.005, 0.808, 17.472], [-10.028, 0.722, 17.503], [-7.025, 0.799, 17.546], [-4.025, 3.719, 17.458], [-1.004, 3.639, 17.474], [-10.021, 3.575, 17.489], [-7.03, 3.622, 17.538], [-5.54, 5.111, 19.078], [-2.514, 5.122, 18.962], [-11.504, 5.006, 18.984], [-8.508, 4.994, 19.08], [-5.525, 2.273, 19.05], [-2.523, 2.287, 18.939], [-11.504, 2.169, 19.01], [-8.515, 2.144, 19.115], [-7.009, 3.624, 20.65], [-4.028, 3.724, 20.54], [-0.984, 3.654, 20.466], [-10.012, 3.543, 20.596], [-7.024, 0.778, 20.638], [-4.02, 0.893, 20.521], [-0.97, 0.825, 20.445], [-10.009, 0.718, 20.602]]}}], "notes_on_the_results": {"notes": ["at hole barriers under 0.02 eV the Fermi level is inside r²SCAN's own valence band, whose holes may hold the barrier up", "in all of its cells the two crystals have mixed, so the interface isn't abrupt: the barrier there is that of the mixed layer found, and not of the contact's own crystal and face, and the interface energy includes the heat of that reaction, as far as this thin cell and short search let it go"]}, "run_times": ["structure search with the learned potential PET-MAD, 5 runs (102 to 195 atoms): 550 to 769 s each on 16 vCPUs (AMD EPYC, Intel Xeon).", "r²SCAN relaxation in our DFT code (195 atoms): 191 s on 60 vCPUs (AMD EPYC).", "r²SCAN single point in our DFT code (195 atoms): 360 s on 60 vCPUs (AMD EPYC).", "r²SCAN relaxation in our DFT code, 2 runs (102 to 143 atoms): 156 to 201 s each on 16 vCPUs (AMD EPYC, Intel Xeon).", "r²SCAN single point in our DFT code, 2 runs (102 to 143 atoms): 108 to 194 s each on 16 vCPUs (AMD EPYC)."]}